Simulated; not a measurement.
{"title": "CH₃F breaking its C–F bond, on bare RuAl(110)", "sort": "an etchant's dissociation", "process": "chemical etching, by neutral molecules or atoms in a vacuum, with no ions, light or solvent", "equation": "the surface + CH₃F(g) → CH (on 2 Al and 2 Ru) + F (on 1 Al) + 2 H (each on 1 Al and 2 Ru)", "notation": "A star marks an atom that is bound to the rest of the solid, a dot a dangling bond, and (g) one molecule or atom in the gas.", "surface": "bare RuAl(110).", "molecules": ["CH₃F, fluoromethane"], "series": [{"series": "A molecule breaks one of its bonds on a bare surface (the surface: bare RuAl(110))", "what_changes": "the etchant", "here": "CH₃F"}, {"series": "A molecule breaks one of its bonds on a bare surface (the etchant: CH₃F)", "what_changes": "the surface and its site", "here": "bare RuAl(110)"}], "method": {"slab": "The slab was cut from the bulk crystal, with 4 atomic layers. The lowest 2 are held at the bulk's places. For this record DFT relaxed all but the 32 held atoms of the slab's 64 (Al₃₂Ru₃₂), in a periodic cell of 11.91 by 10.31 Å at 125° (1.00 nm²) that is 22.5 Å high.", "dft": "Plane-wave PAW DFT, with a cutoff of 570 eV (around which the plane waves fade out), a 3×3 mesh of k-points centred on Γ, Gaussian smearing of 0.2 eV and a dipole correction. Each gas is one molecule in a box, at the same cutoff. Structures were converged on r²SCAN+rVV10's own forces, to 0.03 eV/Å unless a doubt says otherwise, by our optimiser, in which a learned potential only chooses the next point. Each energy is then a single point with a search for lower electronic states, magnetic ones included. The values in rev-vdW-DF2 and RPBE are such single points on r²SCAN+rVV10's structures, and not those methods' own minima or saddles. RPBE has no dispersion term, so can put a state that dispersion binds, as it does a large adsorbed molecule, far too high.", "search": "Paths were searched with the potential PET-MAD (PET-MAD-S 1.6, learned from r²SCAN without spin), with D3(BJ) added. From 6 choices of reacting atoms it relaxed 106 poses with the bonds half made, tried to climb from 17 of them to saddles, and drove the bonds from 10 other starts, and found 6 paths, repeats included. The choices were of these sorts: with only F drawn to Ru; with only F drawn to Al; with F drawn to Ru and C to Ru; with F drawn to Ru and C to Al; with F drawn to Al and C to Ru; with F drawn to Al and C to Al. 3 of the lowest paths were then tried in DFT. The record gives one that runs downhill from the gas if there is one, and otherwise the lowest, preferring those without side reactions. Each saddle has a negative curvature in DFT, and was followed down on both sides. A lower path, or another reaction altogether, may exist. Any barrier between the gas and the path's start wasn't searched for in DFT. Beside those counts, a second search from 40 new starts, with another learned potential, offered DFT no further path. The lowest product was sought from poses of the whole gas, and then by 399 relaxations in another learned potential, with the fragments set down at random sites or as in like cases' products. DFT relaxed 5 of the forms that those searches gave. The times that are listed leave out those searches' runs on the potentials.", "zero_point_terms": "They are harmonic, from the vibrations of 7 atoms at and around the reacting bonds, with all the others held."}, "known_errors": ["This sort of step hasn't been checked against measurements. Where 17 saddles from the same search were set against experiments, mostly for small molecules on silicon and metals, r²SCAN+rVV10's energy from the gas was off by 0.38 eV on average (70% of their mean size), and too low in 16. In a related check of 14 measured bonds of H, O, Cl and I atoms to metals, r²SCAN+rVV10 overbound by a mean 12% (28% in the four with a halogen), where RPBE erred by 5%.", "In a random 44 steps with a whole barrier, a harder search from another seed moved that by a mean 0.04 eV (3%), and lowered no highest saddle by over 0.05 eV, but in two it found only a barrier 0.3 or 0.5 eV (5 or 48%) higher. Of eight with a partial or stray path, it lowered one by 1.05 eV (75% of those barriers' mean). Of 11 with no barrier, it gave a saddle in one. ", "Energies are electronic ones, extrapolated to no smearing, with no zero-point, thermal or entropy terms and no spin–orbit coupling. They hold for this slab and coverage, and the slab's size wasn't varied for this case."], "doubts": ["Some of these results are doubtful; see the notes after them."], "reacting_bonds": {"mechanism_searched": "One C–F bond parts. The halves were drawn towards open atoms of the surface, but are free to end anywhere, or to part further.", "site_and_mechanism": "with F drawn to Al and C to Al", "bonds_to_break": ["F69–C65"], "pairs_that_the_search_drew_together": ["Al57–F69", "Al59–C65"]}, "outcome": "One saddle was found on the path. At its highest saddle the molecule is also losing an H, so that isn't the saddle of the named bond's plain splitting. The lowest product found with no other bond of the gas parted is CH₃ (on 1 Al and 2 Ru) + F (on 1 Al and 1 Ru).", "values": [{"quantity": "barrier", "definition": "The energy of the saddle less that of the adsorbed complex. The path itself starts 0.10 eV above the latter, and no barrier between those two was calculated.", "eV": {"r²SCAN+rVV10": 0.56, "rev-vdW-DF2": 0.51, "RPBE": 0.64}, "agreement": "The slab's 2 methods with dispersion span 0.05 eV, or 9% of r²SCAN+rVV10's value.", "zero_point_term_to_add_eV": {"r²SCAN+rVV10": -0.17}}, {"quantity": "saddle's energy from the gas", "definition": "The energy of the saddle less that of the reactants apart. It's negative where the saddle lies below the gas's level.", "eV": {"r²SCAN+rVV10": 0.17, "rev-vdW-DF2": 0.25, "RPBE": 0.77}, "agreement": "The slab's 2 methods with dispersion agree on the sign, and span 0.08 eV, or 47% of r²SCAN+rVV10's value. RPBE, without dispersion, has the same sign as r²SCAN+rVV10.", "zero_point_term_to_add_eV": {"r²SCAN+rVV10": -0.14}}, {"quantity": "reverse barrier", "definition": "The energy of the saddle less that of the path's end.", "eV": {"r²SCAN+rVV10": 3.22, "rev-vdW-DF2": 2.77, "RPBE": 2.42}, "agreement": "The slab's 2 methods with dispersion span 0.45 eV, or 14% of r²SCAN+rVV10's value.", "zero_point_term_to_add_eV": {"r²SCAN+rVV10": 0.18}}, {"quantity": "largest rise", "definition": "Each method's own largest rise from one state to a later one, between the reactants and the products, among the states that it calculated. In r²SCAN+rVV10 it's from the adsorbed complex to the saddle.", "eV": {"r²SCAN+rVV10": 0.56, "rev-vdW-DF2": 0.51, "RPBE": 0.77}, "agreement": "The slab's 2 methods with dispersion span 0.05 eV, or 9% of r²SCAN+rVV10's value.", "zero_point_term_to_add_eV": {"r²SCAN+rVV10": -0.17}}, {"quantity": "adsorption energy", "definition": "The energy of the adsorbed complex less that of the reactants apart. It's negative where the gas binds, before it reacts. Only places near the reacting sites were searched.", "eV": {"r²SCAN+rVV10": -0.39, "rev-vdW-DF2": -0.27, "RPBE": 0.13}, "agreement": "The slab's 2 methods with dispersion agree on the sign, and span 0.12 eV, or 31% of r²SCAN+rVV10's value. RPBE, without dispersion, has the opposite sign to r²SCAN+rVV10.", "zero_point_term_to_add_eV": {"r²SCAN+rVV10": 0.03}}, {"quantity": "reaction energy", "definition": "The energy of the path's end less that of the reactants apart. It's negative where the step releases energy. The product is the minimum in which this path ends, and may not be the lowest.", "eV": {"r²SCAN+rVV10": -3.05, "rev-vdW-DF2": -2.52, "RPBE": -1.64}, "agreement": "The slab's 2 methods with dispersion agree on the sign, and span 0.53 eV, or 17% of r²SCAN+rVV10's value. RPBE, without dispersion, has the same sign as r²SCAN+rVV10.", "zero_point_term_to_add_eV": {"r²SCAN+rVV10": -0.32}}, {"quantity": "reaction energy to the lowest product found, with no further reaction", "definition": "The energy of the same bond's splitting, to the lowest product of a separate search over sites and conformers, which a learned potential proposed and DFT relaxed. No path to that product was calculated. This case's series take this value. In it C65 is bonded to H66, H68, H67, Al62, Ru56 and Ru54; F69 is bonded to Al64 and Ru49. The path's own product is lower, but has reacted further.", "eV": {"r²SCAN+rVV10": -2.09, "rev-vdW-DF2": -1.73, "RPBE": -0.93}, "agreement": "The slab's 2 methods with dispersion agree on the sign, and span 0.36 eV, or 17% of r²SCAN+rVV10's value. RPBE, without dispersion, has the same sign as r²SCAN+rVV10."}], "rate_constants": {"about": "log₁₀ of rates in s⁻¹ over one saddle at one site, by harmonic transition-state theory. Each takes its method's energies, and r²SCAN+rVV10's quantum vibrations of the atoms that the zero-point terms cover, with those under 50 cm⁻¹ raised to that. The spread is that of the methods with dispersion. It isn't the whole error, since tunnelling, other paths, anharmonic motion and the other atoms' entropy are left out. None is given where a barrier is too low for the theory, or from a molecule that the method binds by under 3kT. They haven't been checked against measurements, and aren't rates of growth or etching.", "tables": [{"of": "From the gas over the saddle. It's for a free site and an ideal gas at 1 Torr, and holds while adsorbed molecules mostly desorb again. None is given where they would mostly fill the site.", "rates": [{"celsius": 25, "log10_per_second": {"r²SCAN+rVV10": 1.4, "rev-vdW-DF2": 0.2, "RPBE": -8.7}, "spread_in_decades": 1.2}, {"celsius": 250, "log10_per_second": {"r²SCAN+rVV10": 2.0, "rev-vdW-DF2": 1.3, "RPBE": -3.8}, "spread_in_decades": 0.7}, {"celsius": 600, "log10_per_second": {"r²SCAN+rVV10": 2.6, "rev-vdW-DF2": 2.2, "RPBE": -0.9}, "spread_in_decades": 0.4}]}, {"of": "From the adsorbed complex over the saddle. The molecule can desorb instead, so this doesn't rank gases by how readily they react.", "rates": [{"celsius": 25, "log10_per_second": {"r²SCAN+rVV10": 5.6, "rev-vdW-DF2": 6.3, "RPBE": null}, "spread_in_decades": 0.7}, {"celsius": 250, "log10_per_second": {"r²SCAN+rVV10": 8.5, "rev-vdW-DF2": 8.9, "RPBE": null}, "spread_in_decades": 0.4}, {"celsius": 600, "log10_per_second": {"r²SCAN+rVV10": 10.1, "rev-vdW-DF2": 10.4, "RPBE": null}, "spread_in_decades": 0.3}]}, {"of": "Backwards from the path's end over the saddle.", "rates": [{"celsius": 25, "log10_per_second": {"r²SCAN+rVV10": -44.0, "rev-vdW-DF2": -36.3, "RPBE": -30.4}, "spread_in_decades": 7.7}, {"celsius": 250, "log10_per_second": {"r²SCAN+rVV10": -19.0, "rev-vdW-DF2": -14.6, "RPBE": -11.2}, "spread_in_decades": 4.4}, {"celsius": 600, "log10_per_second": {"r²SCAN+rVV10": -5.8, "rev-vdW-DF2": -3.2, "RPBE": -1.2}, "spread_in_decades": 2.6}]}]}, "notes": ["The first search's path had its top at +0.17 eV from the reactants apart in r²SCAN+rVV10, and a saddle at which none of the step's bonds was clearly changing. So the search was repeated from another seed. That gave a path whose saddles and end reach +0.17 eV, and whose end, which may be no minimum or may have reacted further, lies at -3.05 eV. It was less sound or not clearly better, so this record gives the first. The first's end lies at -3.05 eV.", "In rev-vdW-DF2 the atoms' moments differ much from r²SCAN+rVV10's in the surface before the step, the saddle, the path's end and the adsorbed complex.", "In RPBE the atoms' moments differ much from r²SCAN+rVV10's in the surface before the step, the saddle, the path's end and the adsorbed complex."], "states": {"about": "All of these are r²SCAN+rVV10's, unless a key names another method. An atom's number is its place in the cell, and a bonded neighbour is any atom within about 1.3 times the sum of the covalent radii, which at a saddle can be a mere contact. Energies count from the surface before the step, with any arriving gas far away. An imaginary wavenumber is from DFT's curvature along a direction that the optimiser's model gave, so its size is a lower limit. Stiff vibrations are the harmonic ones above 1300 cm⁻¹, of the atoms around the reacting bonds alone. Atoms' moments are Hirshfeld's. Where a molecule has no bound empty level, its LUMO is a state of its box. The dipole is the whole cell's, and is positive where its positive end is on top.", "in_order": [{"state": "the surface before the step", "is": "a minimum", "bonded_neighbours_Å": {"Al57": "Ru38 2.57, Ru36 2.57, Ru54 2.58, Ru52 2.58, Ru51 2.58, Ru49 2.58, Al44 2.96, Al41 2.97, Al59 2.98, Al63 2.98", "Al59": "Ru40 2.57, Ru38 2.57, Ru53 2.58, Ru51 2.58, Ru56 2.58, Ru54 2.58, Al43 2.96, Al46 2.97, Al57 2.98, Al61 2.98"}, "bader_charges_e": {"Al57": 1.72, "Al59": 1.72}, "moments_muB": {"cell": 0.06, "Al57": 0.01, "Al59": 0.01}, "work_function_eV": 4.83, "cell's_moment_by_method_muB": {"r²SCAN+rVV10": 0.1, "rev-vdW-DF2": 0.0, "RPBE": 0.0}, "dipole_e_Å": 0.0}, {"state": "the arriving gas", "is": "a molecule of CH₃F", "lengths_Å": {"F69–C65": 1.39}, "stiff_vibrations_per_cm": [1481, 1491, 1491, 3025, 3110, 3112], "bonded_neighbours_Å": {"C65": "H67 1.09, H68 1.09, H66 1.09, F69 1.39", "F69": "C65 1.39"}, "bader_charges_e": {"C65": 0.62, "F69": -0.67}, "homo_lumo_gap_eV": {"r²SCAN+rVV10": 8.36}}, {"state": "the adsorbed complex", "is": "a minimum off the path, the lowest that was found with the gas whole, which may lie at another site", "energy_eV": -0.39, "lengths_Å": {"F69–C65": 1.41, "F69–Ru54": 2.44, "C65–Ru54": 3.42}, "stiff_vibrations_per_cm": [1457, 1471, 1475, 3021, 3116, 3141], "bonded_neighbours_Å": {"Ru54": "Al57 2.58, Al60 2.58, Al62 2.58, Al59 2.58, Al46 2.61, Al44 2.61, Ru56 3.00, Ru52 3.00, Ru38 3.02, Ru39 3.02", "C65": "H66 1.09, H68 1.09, H67 1.09, F69 1.41", "F69": "C65 1.41"}, "bader_charges_e": {"Ru54": -1.67, "C65": 0.55, "F69": -0.69, "sum over the atoms from the gas": -0.03}, "moments_muB": {"cell": 0.06, "Ru54": -0.24, "C65": 0.0, "F69": 0.0}, "work_function_eV": 4.2, "dipole_e_Å": 0.35}, {"state": "the path's start", "is": "a minimum", "energy_eV": -0.28, "lengths_Å": {"F69–C65": 1.38, "Al57–F69": 5.44, "Al59–C65": 3.8}}, {"state": "the saddle", "is": "a saddle", "energy_eV": 0.17, "lengths_Å": {"F69–C65": 1.39, "Al57–F69": 5.52, "Al59–C65": 3.47}, "imaginary_wavenumber_per_cm": 963, "stiff_vibrations_per_cm": [1453, 1846, 3041, 3108], "bonded_neighbours_Å": {"Al57": "Ru36 2.57, Ru49 2.57, Ru54 2.57, Ru38 2.57, Ru51 2.57, Ru52 2.58, Al41 2.97, Al63 2.97, Al59 2.98, Al44 2.99", "Al59": "Ru40 2.56, Ru38 2.57, Ru54 2.57, Ru51 2.58, Ru56 2.60, Ru53 2.60, Al46 2.95, Al57 2.98, Al61 2.99, Al43 2.99", "C65": "H66 1.09, H68 1.09, F69 1.39, Ru56 2.29", "F69": "C65 1.39"}, "bader_charges_e": {"Al57": 1.72, "Al59": 1.73, "C65": 0.4, "F69": -0.68, "sum over the atoms from the gas": -0.22}, "moments_muB": {"cell": 0.14, "Al57": 0.01, "Al59": 0.01, "C65": 0.0, "F69": 0.0}, "work_function_eV": 4.73, "dipole_e_Å": 0.05, "other_bonds_since_the_reactants": "Ru56–C65 and Ru56–H67 formed, and C65–H67 parted"}, {"state": "the path's end", "is": "a minimum", "energy_eV": -3.05, "lengths_Å": {"F69–C65": 3.04, "Al57–F69": 3.47, "Al59–C65": 2.39}, "stiff_vibrations_per_cm": [3039], "bonded_neighbours_Å": {"Al57": "H66 2.06, Ru38 2.52, Ru49 2.53, Ru36 2.55, Ru52 2.58, Ru51 2.62, Ru54 2.65, Al41 2.92, Al63 2.97, Al59 2.98, Al44 3.01", "Al59": "F69 1.77, C65 2.39, Ru54 2.55, Ru56 2.55, Ru38 2.57, Ru40 2.57, Ru53 2.68, Ru51 2.68, Al46 2.97, Al57 2.98, Al61 2.98, Al43 3.08", "C65": "H68 1.10, Ru54 1.92, Ru56 1.93, Al59 2.39, Al62 2.53", "F69": "Al59 1.77"}, "bader_charges_e": {"Al57": 1.87, "Al59": 2.2, "C65": -0.76, "F69": -0.85, "sum over the atoms from the gas": -2.29}, "moments_muB": {"cell": 1.52, "Al57": 0.01, "Al59": 0.0, "C65": 0.0, "F69": -0.02}, "work_function_eV": 4.79, "dipole_e_Å": 0.03, "other_bonds_since_the_reactants": "Ru50–H67, Ru52–H66, Ru54–C65, Ru54–H66, Ru56–C65, Ru56–H67, Al57–H66, Al59–F69 and 2 more formed, and C65–H66 and C65–H67 parted"}]}, "structures": {"about": "Positions in Å of the reacting groups and the atoms that hold them, with the vacuum along +z. The minima and saddles are r²SCAN+rVV10's. The slab is periodic in its plane, so two bonded atoms may be printed a cell apart.", "the path's start": "Ru50 11.93 8.42 12.29; Ru52 14.88 8.42 12.29; Ru54 5.93 8.42 12.28; Ru56 8.93 8.43 12.34; Al57 4.46 6.31 12.29; Al59 7.44 6.32 12.28; Al61 10.42 6.32 12.28; Al62 7.44 10.52 12.27; C65 8.72 8.19 15.32; H66 7.70 8.54 15.19; H67 9.33 8.34 14.38; H68 9.23 8.75 16.10; F69 8.72 6.85 15.63", "the saddle": "Ru50 11.94 8.41 12.31; Ru52 14.88 8.42 12.29; Ru54 5.92 8.42 12.27; Ru56 8.99 8.43 12.43; Al57 4.46 6.30 12.29; Al59 7.44 6.34 12.28; Al61 10.43 6.29 12.26; Al62 7.44 10.50 12.28; C65 9.05 8.24 14.71; H66 8.01 8.56 14.83; H67 10.10 8.31 13.67; H68 9.70 8.84 15.35; F69 9.16 6.92 15.13", "the path's end": "Ru50 11.86 8.41 12.34; Ru52 14.93 8.41 12.34; Ru54 5.96 8.46 12.37; Ru56 8.93 8.47 12.37; Al57 4.46 6.27 12.26; Al59 7.44 6.39 12.34; Al61 10.42 6.27 12.26; Al62 7.44 10.60 12.29; C65 7.44 8.43 13.60; H66 4.47 8.03 13.34; H67 10.41 8.03 13.34; H68 7.44 8.43 14.69; F69 7.44 5.40 13.80"}, "notes_on_the_results": {"doubts": ["In r²SCAN+rVV10 this slab is slightly lower with weak magnetic moments, which may be an artefact of the functional.", "By the path's end, C65–H66 and C65–H67 parted too. The search didn't ask for that, and the energies include it.", "At the saddle none of the step's own bonds is clearly forming or breaking: each is either well beyond a bond's length or little changed by the unstable mode, in which H67 moves most. So it's either a very loose saddle or that of another motion on the way, such as a group's turning. Values that rest on it are this path's, and a better path may lie lower."]}, "run_times": ["search for the step's paths with the learned potential PET-MAD and D3(BJ), 2 runs (69 atoms): 1,470 to 3,437 s each on 16 vCPUs (AMD EPYC).", "starts for a second search with the learned potential PET-MAD and D3(BJ), 2 runs (69 atoms): 128 to 215 s each on 8 vCPUs (AMD EPYC, Intel Xeon).", "searches for saddles and their ends with a learned potential, and not DFT, 2 runs (69 atoms): 121 to 299 s each on one shared H100.", "r²SCAN+rVV10 relaxation, with the learned potential PET-MAD choosing the steps, 11 runs (64 to 69 atoms): 71 to 4,654 s each on 16 vCPUs (AMD EPYC, AMD EPYC 9755, Intel Xeon, Intel Xeon 6975P-C).", "r²SCAN+rVV10 single point, with a search for lower electronic states, 17 runs (64 to 69 atoms): 916 to 2,955 s each on 16 vCPUs (AMD EPYC, AMD EPYC 9755, Intel Xeon, Intel Xeon 6975P-C).", "r²SCAN+rVV10 relaxation of a molecule in the DFT code, with the learned potential PET-MAD choosing the steps (5 atoms): 12 s on 8 vCPUs (AMD EPYC).", "r²SCAN+rVV10 single point of a molecule in the DFT code, with a search for lower electronic states (5 atoms): 22 s on 8 vCPUs (AMD EPYC).", "r²SCAN+rVV10 search for saddles and their ends in the DFT code, with the learned potential PET-MAD choosing the steps, 2 runs (69 atoms): 8,843 to 14,193 s each on 16 vCPUs (Intel Xeon, Intel Xeon 6975P-C).", "rev-vdW-DF2 single point, with a search for lower electronic states, 2 runs (64 to 69 atoms): 170 to 318 s each on 16 vCPUs (AMD EPYC, AMD EPYC 9755).", "RPBE single point, with a search for lower electronic states, 2 runs (64 to 69 atoms): 332 to 454 s each on 16 vCPUs (AMD EPYC 9755, Intel Xeon).", "rev-vdW-DF2 single point of a molecule in the DFT code, with a search for lower electronic states (5 atoms): 15 s on 8 vCPUs (AMD EPYC).", "RPBE single point of a molecule in the DFT code, with a search for lower electronic states (5 atoms): 9 s on 8 vCPUs (AMD EPYC).", "rev-vdW-DF2 single points on 3 structures in the DFT code, with a search for lower electronic states, 2 runs (69 atoms): 966 to 1,138 s each on 16 vCPUs (Intel Xeon).", "RPBE single points on 3 structures in the DFT code, with a search for lower electronic states, 2 runs (69 atoms): 463 to 1,663 s each on 16 vCPUs (AMD EPYC, Intel Xeon).", "r²SCAN+rVV10 force constants by finite differences in the DFT code, 8 runs (64 to 69 atoms): 343 to 5,703 s each on 16 vCPUs (AMD EPYC, Intel Xeon, Intel Xeon 6975P-C).", "r²SCAN+rVV10 force constants by finite differences in the DFT code (5 atoms): 70 s on 8 vCPUs (AMD EPYC)."]}